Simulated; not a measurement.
{"formula": "Hf2Zr3NbN6", "space_group": "C2/m", "property": "optical response and colour of a metal", "method": {"name": "r²SCAN", "program": "dft", "known_error": "In our tests on 21 metals, its reflectance near 633 nm missed the measured one by 4 percentage points in the median, but by 19 to 28 in copper, TiN and AuAl₂, and in an earlier test by 38 in VN."}, "notes": ["The spectrum is that of independent particles, without local fields or spin–orbit coupling. The free electrons' damping isn't calculated, but taken as 0.1 eV. The transitions between bands are smeared by 0.1 eV, and their lifetimes, which would smooth peaks and dips, are left out.", "A reflectance is a flat surface's at normal incidence, and the colour is that of its mirror reflection in daylight. They and ε are means over polarisations. The film is free-standing and has that mean ε, and the sunlight is AM1.5G. The sphere is far smaller than the wavelength, and a value for a range is a mean over photon energy.", "The lowest plasmon is taken as the first energy at which ε₁ rises through zero with an ε₂ under 2, or under 5 if that zero is sharp. The strongest peak of energy loss can lie far higher."], "structure": {"cell": {"a": 5.57, "b": 9.637, "c": 5.537, "beta": 109.21}, "sites": [["Hf", "4g", 0, 0.1661, 0], ["Zr", "2c", 0, 0, 0.5], ["Zr", "4h", 0, 0.3393, 0.5], ["Nb", "2b", 0, 0.5, 0], ["N", "4i", 0.2381, 0, 0.2425], ["N", "8j", 0.2468, 0.1719, 0.7538]], "relaxed_in": "r²SCAN", "starting_structure": "a calculated one from the Alexandria database"}, "values": {"unscreened_plasma_energy_of_free_electrons_eV": 5.96, "least_unscreened_plasma_energy_over_polarisations_eV": 5.33, "polarisation_of_plasmon_and_onset": "in the direction in which the crystal conducts best", "lowest_plasmon_eV": 3.5, "interband_onset_eV": null, "width_of_clear_window_above_plasmon_eV": 0.0, "reflectance_percent": {"450 nm": 74, "550 nm": 83, "633 nm": 86, "650 nm": 86}, "permittivity_at_633_nm": {"ε1": -18, "ε2": 7.3}, "interband_ε2": {"0.5 eV": 83, "0.75 eV": 78, "1 eV": 70, "1.25 eV": 33, "1.5 eV": 17, "2 eV": 6.4, "3 eV": 2.2, "5 eV": 3.6}, "plasmonic_quality_−ε1/ε2_at_633_nm": 2.5, "colour_CIELAB": {"L*": 93, "a*": -1, "b*": 7, "C*": 7}, "sunlight_absorbed_by_an_opaque_piece_percent": 19, "daylight_through_a_10_nm_film_percent": 44, "width_of_hyperbolic_range_eV": 0.0, "absorption_of_a_small_sphere_in_water_um2_per_um3": {"400 to 700 nm": 44, "700 to 1350 nm": 1.7}, "mean_interband_ε2_from_800_to_2500_nm": 56}, "ground_state": {"method": "r²SCAN", "program": "dft", "energy_above_hull_meV_per_atom": 60, "magnetic_order": "none"}, "notes_on_the_results": {"notes": ["The free electrons' plasma energy is 5.96 eV (6.7 at 21° from c, 5.8 at 40° from a and 5.3 along b). The plasmon is given for light polarised in the direction in which the crystal conducts best. With the transitions between bands, the lowest plasmon lies at 3.50 eV, where that polarisation's ε₁ rises through zero and ε₂, with the free electrons' part, is 1.4.", "For light polarised in the direction in which the crystal conducts best, the ε₂ of the transitions between bands is already over 1 at 0.3 eV, the lowest energy that is looked at, so no onset is given. It is over 1 at the plasmon, so no clear window, in which it would stay under 1, opens there.", "At 633 nm, depending on the polarisation, the reflectance runs from 82 to 91%, a contrast of 8 points by the unrounded values.", "Between 0.5 and 5 eV, a small sphere of it in water absorbs with its most prominent peak at 3.01 eV, where its cross-section for each volume is 146 μm² per μm³ and ε is −3.1 + 1.5i for the polarisation that absorbs most. The sphere's plasmon needs ε₁ near −3.5 and a small ε₂.", "From 0.76 eV to 0.90 eV, ε₁ is negative for one polarisation and positive for another, and that is the widest of several such stretches. But to count as hyperbolic it has to be larger in size than ε₂ in both, and no such range is 0.05 eV wide. Within that stretch it comes nearest at 0.84 eV, where ε is −115 + 86i at 25° from c and 15 + 83i along b."]}, "run_times": {"this_property": ["r²SCAN single point with independent-particle optics (12 atoms, 8×8×8 k-mesh, 144 bands, k·p interpolation between the k-points): 80 s on 16 vCPUs (AMD EPYC)."]}}